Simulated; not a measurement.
{"formula": "Mn3Pt", "space_group": "P-4m2", "property": "lattice thermal conductivity", "of": {"temperature_K": 600}, "method": {"name": "the phonons' Boltzmann equation with three-phonon, four-phonon and isotope scattering but none by electrons or spins, and wave-like tunnelling between branches, on forces from r²SCAN", "program": "The DFT code, phono3py 4.13 and FourPhonon 1.3, with our own scripts for the force constants", "known_error": "In our test on six metals, against the lattice's part in published calculations that have the electrons' scattering, three came within 15% and three were about 2 to 4 times too high, and four carbides and nitrides that we checked for their high values were 4 to 9 times too high."}, "notes": ["The conductivity is a mean over directions, for the perfect lattice as it is at 0 K, whether or not that survives to this temperature.", "The force constants were fitted to the forces in 90 randomly displaced supercells, without the long-range forces of Born charges, which need a gap.", "The forces are those of the antiferromagnetic state that was calculated, at 0 K. Heat that the spins carry is left out, and so is their scattering of phonons. That scattering would lower the lattice's part, above all where the spins are disordered.", "In r²SCAN the crystal has no gap, or one of under 0.1 eV. Heat that electrons carry, which is most of a good metal's, is left out, and so is their scattering of phonons. In our test, InAs, InSb and black phosphorus, whose calculated gaps are under 0.1 eV, came within 13% of their measured conductivities. Cu, TiC and θ-TaN came within 15% of the lattice's part in published calculations that have that scattering, but W was 4 times as high. Al was about 2 to 3.5 times as high as published even without it. TiN, HfN, TaC and NbC, which were checked for their high values, were 4 to 9 times as high as published lattice parts.", "The strongest bonds set the cubic forces' share, which says little of a loosely held atom.", "The carriers' medians are weighted by the heat that each mode carries, and that of the free path needn't be the product of the other two. These medians follow whichever modes still carry the heat, so more scattering can raise them.", "Branches are counted from the lowest at each wavevector.", "The phonons' mesh has 3,375 wavevectors, and a listed mode's share of the heat is that of all its equivalent wavevectors together. The modes nearest Γ also stand for the longer waves that the mesh misses, so their shares, and those of the lowest frequencies, depend on the mesh.", "Tunnelling between branches is in the conductivity, and is left out of the shares of the heat and of the medians. Tunnelling isn't calculated again for any figure in grains, with one isotope or without four-phonon scattering.", "The grains' walls are taken to scatter every phonon.", "The heat capacity and the diffusivity too are the vibrations' alone.", "The supercells' electrons are smeared by 0.2 eV, which weakens any anomaly that comes from the Fermi surface.", "Wavevectors q are in the reciprocal axes of the conventional cell.", "The values leave out spin–orbit coupling.", "The remaining notes are on the crystal's structure and ground state.", "A real form can lie above another if it is made at high pressure or temperature. DFT can also misrank two forms, as r²SCAN puts rutile above anatase, and hcp Co above bcc.", "r²SCAN can give a metal moments that are too large, or that the real one lacks, and can choose the wrong order.", "r²SCAN's large moments on Mn made several metals' volumes over 5% too large in our tests."], "values": {"conductivity_W_per_m_K": 3.3, "conductivity_by_axis_W_per_m_K": {"a": 3.4, "b": 3.4, "c": 3.2}, "isotopically_pure_conductivity_W_per_m_K": 3.3, "conductivity_in_100_nm_grains_W_per_m_K": 2.9, "lattice_thermal_diffusivity_mm2_per_s": 1.2, "isochoric_heat_capacity_MJ_per_m3_K": 2.8, "heat_carriers": {"median_free_path_nm": 5.4, "median_speed_km_per_s": 2.1, "median_lifetime_ps": 2.7, "percent_of_heat_capacity_that_carries_half_the_heat": 4.0}, "frequency_below_which_heat_is_carried_cm-1": {"50%": 76, "90%": 195}, "percent_of_heat_by_frequency_cm-1": {"0 to 25": 10, "25 to 50": 20, "50 to 75": 19, "75 to 100": 15, "100 to 125": 2, "125 to 150": 5, "150 to 175": 11, "175 to 200": 10, "200 to 225": 6, "over 225": 3}, "percent_of_heat_by_branch": {"1": 26, "2": 17, "3": 22, "4": 2, "5": 3, "6": 7, "7 to 12": 22}, "modes_that_carry_the_most_heat": [{"branch": 3, "at": "q = (1/15, 0, 0)", "equivalent_wavevectors": 4, "frequency_cm-1": 23, "speed_km_per_s": 4.0, "lifetime_ps": 40, "percent_of_heat": 3.3}, {"branch": 3, "at": "q = (1/15, 0, 1/15)", "equivalent_wavevectors": 8, "frequency_cm-1": 37, "speed_km_per_s": 4.4, "lifetime_ps": 11, "percent_of_heat": 1.9}, {"branch": 3, "at": "q = (0, 0, 1/15)", "equivalent_wavevectors": 2, "frequency_cm-1": 23, "speed_km_per_s": 4.1, "lifetime_ps": 32, "percent_of_heat": 1.3}, {"branch": 1, "at": "q = (1/15, 0, 1/15)", "equivalent_wavevectors": 8, "frequency_cm-1": 17, "speed_km_per_s": 2.1, "lifetime_ps": 34, "percent_of_heat": 1.3}, {"branch": 3, "at": "q = (1/15, 1/15, 1/15)", "equivalent_wavevectors": 8, "frequency_cm-1": 48, "speed_km_per_s": 4.5, "lifetime_ps": 7.0, "percent_of_heat": 1.1}, {"branch": 1, "at": "q = (1/15, 0, 0)", "equivalent_wavevectors": 4, "frequency_cm-1": 18, "speed_km_per_s": 3.0, "lifetime_ps": 23, "percent_of_heat": 1.1}, {"branch": 3, "at": "q = (2/15, 1/15, 1/15)", "equivalent_wavevectors": 16, "frequency_cm-1": 64, "speed_km_per_s": 4.0, "lifetime_ps": 4.7, "percent_of_heat": 1.0}, {"branch": 2, "at": "q = (1/15, 0, 1/15)", "equivalent_wavevectors": 8, "frequency_cm-1": 25, "speed_km_per_s": 3.0, "lifetime_ps": 12, "percent_of_heat": 1.0}], "heat_capacity_weighted_anharmonic_linewidth_percent_of_frequency": 2.9, "cubic_forces_at_classical_thermal_displacements_percent_of_harmonic": 23, "four_phonon_percent_of_heat_carrying_phonons_scattering": 11, "tunnelling_percent_of_conductivity": 7}, "structure": {"cell": {"a": 3.807, "c": 4.022}, "sites": [["Mn", "1a", 0, 0, 0], ["Mn", "2g", 0, 0.5, 0.482], ["Pt", "1b", 0.5, 0.5, 0]], "relaxed_in": "r²SCAN", "starting_structure": "a measured one from the Crystallography Open Database"}, "ground_state": {"method": "r²SCAN", "program": "dft", "energy_above_hull_meV_per_atom": 12, "magnetic_order": "antiferromagnetic"}, "notes_on_the_results": {"notes": ["The conductivity would be 13% higher without four-phonon scattering, and 3% lower in the relaxation-time approximation.", "Our own correction for the longest sound waves, which phono3py's mesh samples poorly, gives 6% of the conductivity.", "A separate calculation of its harmonic spectrum, by frozen waves, found no imaginary mode at its own wavevectors.", "The remaining notes are on the crystal's structure and ground state.", "The crystal's relaxation began in space group Pm-3m with 4 atoms in the primitive cell, and didn't keep that symmetry.", "The crystal lies 12 meV per atom above another structure of this formula, one built by analogy with a form of Ni₃Pt, in space group I4/mmm."]}, "run_times": {"this_property": ["Drawing of randomly displaced supercells: 1 s on 4 vCPUs (AMD EPYC).", "r²SCAN single point, 94 runs (spin-polarised): from 26 s (24 atoms, 45 k-points) to 2.3 min (40 atoms, 4×4×4 k-mesh) on 16 vCPUs, summing to 95 min.", "phono3py and FourPhonon, phonon Boltzmann transport with three-phonon scattering and randomly sampled four-phonon processes, after a fit of force constants to given forces (4 atoms, 3,375 three-phonon q-points): 3.9 min on 16 vCPUs (AMD EPYC).", "Together these used 26 vCPU-hours."]}}